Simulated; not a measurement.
{"formula": "Li3IrH4", "space_group": "Cmcm", "property": "spin–orbit splittings at the band edges", "method": {"name": "r²SCAN with spin–orbit coupling", "program": "dft", "known_error": "In our tests on 11 semiconductors with no atom heavier than tellurium, r²SCAN's split-off energies were typically 5% under the measured ones (in Carrier and Wei, arXiv:cond-mat/0403409), while its gaps are usually too narrow, and its spin splittings have had only one test against measurement (Sakano et al., arXiv:1205.3005)."}, "notes": ["The bands, and so the gap, were made self-consistent with spin–orbit coupling, with no atom moved.", "The crystal has an inversion, which with time reversal keeps every level twofold, so no band's spins are split.", "Coordinates of k are in the reciprocal axes of the conventional cell.", "The remaining notes are on the crystal's structure and ground state.", "The ground state's two gaps alone don't show whether spin–orbit coupling has inverted the bands.", "With spin–orbit coupling a gap in r²SCAN is usually too narrow, unless the bands are inverted, so it needn't be nearer the real one than the gap without."], "caution": "Some of these results are doubtful; see the notes after them.", "values": {"r²SCAN_gap_without_the_coupling_eV": 0.35, "r²SCAN_gap_with_the_coupling_eV": 0.22, "valence_top_at": "near k = (0.51, 0, 0.5)", "conduction_bottom_at": "near k = (0.53, 0, 0)", "valence_spin_splitting_meV": 0, "valence_spin_splitting_coefficient_α_eV_Å": 0, "conduction_spin_splitting_meV": 0, "conduction_spin_splitting_coefficient_α_eV_Å": 0}, "structure": {"cell": {"a": 3.809, "b": 8.893, "c": 8.71}, "sites": [["Li", "4c", 0, 0.0145, 0.25], ["Li", "8f", 0, 0.3311, 0.0739], ["Ir", "4c", 0, 0.7062, 0.25], ["H", "8f", 0, 0.1636, 0.6115], ["H", "8f", 0, 0.4323, 0.6212]], "relaxed_in": "r²SCAN", "starting_structure": "a guess, made by putting other elements into another crystal's structure, and relaxing or resizing it with learned potentials"}, "ground_state": {"method": "r²SCAN", "program": "dft", "energy_above_hull_meV_per_atom": 10, "magnetic_order": "none"}, "notes_on_the_results": {"notes": ["In so narrow a gap the coupling may have inverted the bands, which this calculation doesn't check.", "Without the coupling, neither edge is a threefold level that lies clear of the other bands, so no split-off energy is given.", "The remaining notes are on the crystal's structure and ground state.", "In r²SCAN, a gap as narrow as this crystal's is often half the real one, or less."]}, "run_times": {"this_property": ["r²SCAN+SOC single point with band energies (16 atoms, 120 k-points, with a search for the band edges over many further k-points): 7 s on 16 vCPUs (Intel Xeon)."]}}